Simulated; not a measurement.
{"formula": "Ge7Si25", "space_group": "P1", "property": "vacancy", "of": {"defect": "Ge vacancy", "site": ["Ge", "1a", 0, 0, 0], "ends_as": "Si on Ge's site beside a vacancy of Si", "charge": 0}, "method": {"name": "r²SCAN supercell, relaxed in a fixed cell", "program": "dft", "known_error": "In 25 pure metals the vacancy's energy was 0.3 eV from the measured one on average and up to 1.1 eV off, and five vacancies other than O's in compounds with a gap were 0.2 to 1.1 eV too low; no alloy or metallic compound was checked, and of magnetic compounds only two oxides, whose O vacancies were 0.3 and 0.9 eV too high."}, "notes": ["It is in a supercell of 96 atoms that repeats every 11.0 Å.", "Only the neutral defect was calculated, though in a crystal with a gap a charged one may cost less.", "An element's sites are numbered in the order in which the structure lists them."], "caution": "Some of these results are doubtful; see the notes after them.", "structure": {"cell": {"a": 6.721, "b": 6.722, "c": 15.523, "alpha": 90, "beta": 90, "gamma": 70.53}, "sites": [["Ge", "1a", 0, 0, 0], ["Ge", "1a", 0.0003, 0.5004, 0.1248], ["Ge", "1a", 0.3725, 0.873, 0.7513], ["Ge", "1a", 0.3789, 0.8723, 0.2521], ["Ge", "1a", 0.8712, 0.3775, 0.2544], ["Ge", "1a", 0.8729, 0.3722, 0.751], ["Ge", "1a", 0.9951, 0.9949, 0.2534], ["Si", "1a", -0.0001, 0.4999, 0.3804], ["Si", "1a", -0.0005, 0.4994, 0.625], ["Si", "1a", -0.0003, 0.4998, 0.8767], ["Si", "1a", 0.3733, 0.3736, 0.3782], ["Si", "1a", 0.373, 0.3732, 0.6259], ["Si", "1a", 0.3732, 0.3735, 0.8771], ["Si", "1a", 0.3729, 0.8734, 0.5022], ["Si", "1a", 0.3786, 0.8727, 0.0012], ["Si", "1a", 0.3792, 0.3729, 0.1258], ["Si", "1a", 0.4953, 0.4953, 0.2525], ["Si", "1a", 0.4949, 0.4948, 0.7514], ["Si", "1a", 0.5003, 0.0002, 0.1249], ["Si", "1a", 0.4998, -0.0002, 0.3795], ["Si", "1a", 0.4995, -0.0004, 0.625], ["Si", "1a", 0.4999, -0.0003, 0.8775], ["Si", "1a", 0.5, 0.4998, 0.0009], ["Si", "1a", 0.4995, 0.4995, 0.5021], ["Si", "1a", 0.8705, 0.8768, 0.1257], ["Si", "1a", 0.8716, 0.3773, 0.9991], ["Si", "1a", 0.8722, 0.8719, 0.3808], ["Si", "1a", 0.8722, 0.8718, 0.8747], ["Si", "1a", 0.8733, 0.3726, 0.5026], ["Si", "1a", 0.8728, 0.8726, 0.6259], ["Si", "1a", 0.9948, 0.9947, 0.7506], ["Si", "1a", 0.9995, 0.9994, 0.503]], "relaxed_in": "r²SCAN", "starting_structure": "a calculated one from the Open Quantum Materials Database"}, "values": {"formation_energy_with_its_atom_put_in_its_element_eV": 3.51, "the_same_with_no_atom_moved_eV": 4.46, "element_as": "Ge (space group Fd-3m)", "change_of_net_moment_muB": 0.0}, "ground_state": {"method": "r²SCAN", "program": "dft", "energy_above_hull_meV_per_atom": 6, "magnetic_order": "none"}, "notes_on_the_results": {"notes": ["Of the sites that DFT relaxed, the cheapest is Ge1.", "Relaxing moves the nearest atoms: 4 Si by up to 2.07 Å inwards. One Si atom moves into the empty site and leaves its own, so the defect is an antisite beside a vacancy of Si. The distances that shorten by 0.4 Å or more, to under 3.6 Å, are 3 Si–Si from 3.90 to 2.39 Å and 1 Ge–Si from 3.87 to 3.05 Å.", "The crystal's gap in r²SCAN is 0.71 eV, and the vacancy leaves 4.0 empty states in it, about 0.5 eV above the valence band (from −0.3 to 0.7 eV in this cell). Its filled levels lie in the valence band or near it, so any electrons that it frees lie that low, which doesn't rule out a deep donor.", "A learned potential (PET-OMat) gave DFT its first guesses. It also pushed the atoms around this vacancy to look for other minima, and the lowest that it reached in that way led DFT to a higher form. Also relaxed: Ge5, 0.01 eV higher (its largest move is Ge's 0.51 Å and its shortest new contact is Ge–Si at 2.94 Å); Ge2 from its first guess, 0.01 eV higher (its largest move is Si's 2.17 Å and its shortest new contact is Si–Si at 2.35 Å); Ge7, 0.09 eV higher (its largest move is Ge's 0.50 Å and its shortest new contact is Ge–Si at 2.99 Å); Ge2 from a pushed guess, 0.22 eV higher; Ge4, 0.24 eV higher; Ge1 from a pushed guess, 0.27 eV higher; Ge6, 0.42 eV higher; Ge1 from the undistorted crystal, 0.45 eV higher; Ge3, 0.49 eV higher.", "The crystal lies above a mixture that has elemental Ge, so Ge's chemical potential in it may be above the element's, which would raise the energy by as much.", "The remaining notes are on the crystal's structure and ground state.", "At its size, the gap in r²SCAN is typically 20 to 40% too narrow, by our tests, and can be under half the real one."]}, "run_times": {"this_property": ["The learned potential PET-OMat, relaxations of a supercell with a vacancy (95 atoms, 7 defect positions): 2.6 min on 16 vCPUs (AMD EPYC).", "r²SCAN relaxation in a fixed cell, 19 runs (8 k-points): from 54 s (95 atoms, 8 steps) to 3.3 min (95 atoms, 13 steps) on 16 vCPUs, summing to 35 min.", "r²SCAN single point, 45 runs: from 18 s (32 atoms, 24 k-points) to 4.0 min (95 atoms, 8 k-points, spin-polarised) on 16 vCPUs, summing to 77 min.", "Together these used 31 vCPU-hours.", "Its runs, timed or not, include those on the perfect crystal, but not any shared ones behind its element's energy."]}}